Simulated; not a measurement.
{"formula": "AgPtGaO4", "space_group": "Imma", "property": "surface energy and band edges", "of": {"face": "(0 0 1)", "termination": "half a plane of Ga, with 2 O at 0.18 Å beneath it as cut"}, "method": {"name": "r²SCAN on a slab, with HSE06 for the band edges that are marked so", "program": "dft", "known_error": "In our tests on ten faces, ionisation energies were on average 0.4 eV off in HSE06 and 0.8 in r²SCAN, and up to 1.1 and 1.7 too low (MgO), and seven faces' affinities 0.3 and 0.4 eV off on average, and up to 0.9 and 1.2; the surface energy is untested."}, "notes": ["The cut leaves half of one plane on each side, and a face that ends in a whole plane can have very different values.", "The cut breaks 15.6 Ga–O (1.99 to 2.04 Å) and 10.4 Ag–O (2.20 Å) bonds per nm², for the two new faces together.", "The slab is bare and stoichiometric. A learned potential (PET-OMat) chose its cut and starting positions, from which r²SCAN relaxed it, with its middle held. A reconstruction may have been missed.", "The values leave out spin–orbit coupling.", "The remaining notes are on the crystal's structure and ground state.", "r²SCAN puts Cu's and Ag's filled d levels too high, so such a compound's gap is typically 0.8 to 1.5 eV too narrow, and can close."], "caution": "Some of these results are doubtful; see the notes after them.", "structure": {"cell": {"a": 6.01, "b": 6.388, "c": 8.816}, "sites": [["Ag", "4e", 0, 0.25, 0.6455], ["Pt", "4a", 0, 0, 0], ["Ga", "4c", 0.25, 0.25, 0.25], ["O", "8h", 0, 0.0474, 0.2292], ["O", "8i", 0.2114, 0.25, 0.0204]], "relaxed_in": "r²SCAN", "starting_structure": "a calculated one from the Alexandria database", "slab": {"atoms": 140, "thickness_A": 22.0, "surface_cell": {"a": 6.39, "b": 12.02, "gamma": 90.0}}}, "values": {"surface_energy_J_per_m2": 1.64, "ionisation_energy_eV": 4.78, "electron_affinity_eV": 3.72, "ionisation_energy_hse06_eV": 5.35, "electron_affinity_hse06_eV": 3.19, "gap_at_face_eV": 1.07, "tensile_surface_stress_averaged_over_directions_N_per_m": 0.6, "outer_atoms_move_out_from_slab_middle_A": {"Ga": -0.16}}, "ground_state": {"method": "r²SCAN", "program": "dft", "energy_above_hull_meV_per_atom": 46, "magnetic_order": "none"}, "notes_on_the_results": {"notes": ["Relaxing forms new Ga–O bonds of 2.19 Å in place of severed ones.", "It moves Ga atoms by up to 1.1 Å, so the values are of a face that has rearranged, and may no longer end as it was cut.", "Another cut of this face, which the learned potential puts about as low or lower, wasn't calculated to the end or failed a check."]}, "run_times": {"this_property": ["The learned potential PET-OMat, first guess at the structure, which DFT may not use (14 atoms): 9 s on 4 vCPUs (Intel Xeon).", "The learned potential PET-OMat, screening and relaxations of candidate slabs, 3 runs (at most 128 atoms): from 2.7 min (1 face) to 14 min (12 faces) on 16 vCPUs, summing to 21 min.", "r²SCAN single point, 23 runs: from 16 s (84 atoms, 4 k-points, cell with vacuum) to 17 min (140 atoms, 54 k-points, cell with vacuum) on 16 vCPUs, summing to 54 min.", "r²SCAN single point, 6 runs: from 14 s (14 atoms, 80 k-points) to 52 s (28 atoms, 48 k-points) on 4 vCPUs (Intel Xeon), summing to 3.0 min.", "r²SCAN relaxation in a fixed cell, 10 runs (cell with vacuum): from 16 s (42 atoms, 9 k-points, 5 steps) to 6.5 min (140 atoms, 24 k-points, 4 steps) on 16 vCPUs, summing to 18 min.", "r²SCAN single point with band energies, 4 runs (cell with vacuum): from 1.8 min (70 atoms, 81 k-points, bands at 13 k-points) to 8.1 min (140 atoms, 16 k-points, bands at 16 k-points) on 16 vCPUs, summing to 19 min.", "r²SCAN single point with band energies, 2 runs (14 atoms, bands at 1 k-point): 12 s (48 k-points) and 18 s (108 k-points) on 4 vCPUs (Intel Xeon).", "HSE06 single point with band energies (14 atoms, 108 k-points, bands at 6 k-points): 28 s on 16 vCPUs (AMD EPYC).", "HSE06 single point, 4 runs (cell with vacuum): from 2.2 min (84 atoms, 2 k-points) to 10 min (84 atoms, 8 k-points) on 16 vCPUs (Intel Xeon), summing to 20 min.", "Together these used 36 vCPU-hours.", "These runs were for 7 cuts of its faces together."]}}